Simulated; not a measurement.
{"material": "amorphous Al₅₄Hf₃₂Zr₁₄ oxide", "nominal_atomic_percent": {"Al": 19.78, "Hf": 11.72, "O": 63.37, "Zr": 5.13}, "how_its_cells_were_made": "The learned potential PET-MAD-S 1.6 cooled 6 melts of about 101 atoms (starting temperature 3700 to 4400 K) at 82 to 96 K/ps, with its pressure corrected to DFT's, to 45% of their starting temperature, and then to 300 K in a few ps. VASP, in r²SCAN+rVV10 without spin, then relaxed each glass's atoms and volume at 0 K. Springs kept the hot anions from pairing. So fast a quench leaves more disorder than a real glass has, and the composition may really crystallise or unmix.", "cell": "Number 3 of 6. One cell's values scatter about the glass's.", "atoms_in_the_cell": {"Al": 20, "Hf": 12, "O": 64, "Zr": 5}, "structure": {"method": "A learned potential's quench, last relaxed in r²SCAN+rVV10 by our DFT code.", "cubic_cell_side_angstrom": 10.557, "positions_angstrom": {"Al": [[1.02, 10.15, 0.23], [1.74, 9.14, 5.2], [0.99, 0.57, 7.37], [1.58, 7.68, 9.01], [3.06, 6.31, 5.53], [5.08, 1.19, 5.4], [3.29, 6.71, 2.34], [5.71, 6.2, 0.19], [5.36, 5.51, 7.66], [2.38, 9.78, 2.35], [6.25, 3.21, 1.82], [10.29, 6.3, 5.18], [0.77, 5.12, 7.45], [9.76, 2.56, 8.89], [8.37, 4.55, 0.45], [9.31, 6.66, 9.06], [3.87, 2.67, 3.01], [8.77, 3.86, 3.94], [5.58, 0.52, 2.18], [5.77, 3.07, 9.29]], "Hf": [[0.07, 7.14, 1.46], [3.72, 1.23, 10.23], [3.89, 9.07, 7.29], [9.35, 9.12, 4.34], [5.96, 9.82, 9.59], [0.48, 1.53, 4.35], [9.14, 9.7, 9.33], [5.04, 8.62, 4.09], [7.35, 8.19, 6.71], [0.94, 4.25, 2.32], [8.34, 1.03, 6.42], [7.98, 4.47, 7.09]], "O": [[10.09, 5.07, 3.87], [2.97, 7.5, 8.0], [6.94, 6.21, 7.32], [7.95, 3.79, 2.31], [10.28, 10.55, 5.67], [0.38, 6.55, 8.42], [9.43, 7.75, 10.49], [3.93, 3.13, 9.37], [4.61, 1.13, 3.63], [4.86, 10.38, 0.76], [1.6, 6.2, 2.5], [7.63, 10.31, 8.11], [4.49, 5.46, 6.15], [9.65, 0.26, 3.14], [8.78, 7.38, 5.35], [2.52, 4.85, 8.04], [8.8, 8.05, 8.12], [6.34, 9.58, 2.86], [2.18, 2.93, 3.47], [9.73, 5.25, 6.58], [9.27, 2.44, 5.01], [3.2, 8.11, 5.37], [7.7, 9.8, 0.24], [2.05, 3.89, 0.74], [4.87, 5.75, 9.28], [0.51, 8.01, 4.68], [2.32, 0.46, 1.04], [3.96, 10.12, 8.98], [5.87, 7.98, 0.09], [5.92, 7.48, 5.39], [6.1, 7.02, 2.96], [4.21, 5.85, 1.12], [4.55, 2.3, 1.4], [8.59, 5.08, 9.18], [1.99, 9.84, 6.79], [10.29, 2.65, 2.67], [0.82, 9.26, 9.29], [4.87, 10.0, 5.64], [10.01, 0.82, 8.24], [4.01, 2.19, 6.33], [1.3, 1.92, 6.19], [5.73, 8.55, 7.95], [6.07, 3.9, 7.81], [1.06, 8.94, 1.54], [6.97, 1.54, 1.94], [10.03, 5.21, 1.09], [0.49, 3.52, 8.23], [7.48, 4.57, 5.03], [9.12, 2.83, 10.54], [9.12, 7.99, 2.59], [3.54, 8.48, 2.61], [2.09, 1.3, 8.74], [5.25, 3.84, 3.24], [6.48, 3.88, 0.17], [1.84, 6.81, 10.53], [5.76, 1.35, 9.49], [7.38, 6.11, 0.83], [8.38, 2.63, 7.78], [1.43, 5.77, 5.84], [10.04, 0.36, 0.28], [3.8, 6.12, 3.91], [7.8, 9.76, 5.46], [6.7, 1.66, 5.7], [1.86, 10.39, 3.92]], "Zr": [[5.79, 5.56, 4.36], [2.97, 5.12, 10.05], [2.66, 2.85, 7.55], [8.97, 1.5, 1.61], [7.32, 8.08, 1.55]]}}, "density": {"method": "The volume that VASP's r²SCAN+rVV10 gave after the learned potential's quench.", "known_error": "It was 4% from the measured density (root mean square) in 45 oxide glasses and dense films.", "g_per_cm3": 5.87}, "thermal_conductivity": {"method": "Calculated by the harmonic theory of Allen and Feldman, in r²SCAN+rVV10 without spin, by our plane-wave PAW DFT code. That relaxed the cell's atoms again at its volume, to 0.003 eV/Å, and found its force constants by perturbation theory, at 500 eV and Γ. They were interpolated to 4×4×4 wavevectors, with the long-ranged forces of the Born charges. A mode's diffusivity sums its couplings to the others by the heat flux, and we gave that sum's delta function a Gaussian's standard deviation of 1.3 meV, which is four spacings of the lower half of the modes. The modes have Bose–Einstein statistics, and the structure is frozen at every temperature. Anharmonicity, the long free paths of sound waves, any electrons' heat and a film's interfaces are left out.", "known_error": "It usually reads low, and it failed its check on films. For about 55 bulk oxide glasses at room temperature, it gave a median 0.8 of the measured value, and 0.65 to 1.1 for eight in ten. About a quarter of those were measured as diffusivities, which we multiplied by our own heat capacities. For 19 oxide and nitride films the median was 0.8 too, but that range was 0.5 to 1.6, and it predicted the changes between one laboratory's films no better than assuming none. In–Zn and In–Ga–Zn oxides read 0.45 to 0.75, and no oxide of Hf or Zr could be checked. Other temperatures are nearly unchecked, and the cold values can be much lower still, as Si₃N₄'s was at 100 K.", "at_300_k_w_per_m_k": 0.99, "along_x_y_and_z_at_300_k_w_per_m_k": [0.98, 0.954, 1.04], "by_temperature_w_per_m_k": {"100 K": 0.43, "150 K": 0.631, "200 K": 0.787, "250 K": 0.904, "300 K": 0.99, "400 K": 1.1, "500 K": 1.17, "600 K": 1.2}}, "dielectric_response": {"method": "Perturbation theory in r²SCAN+rVV10 by our DFT code, on a shifted 2×2×2 mesh, with the ions' part from the harmonic modes at Γ. One soft mode can dominate that part in a cell.", "known_error": "These weren't themselves checked against measurements. In 356 oxide cells both constants were a median 2% above those of a method in VASP, whose static constant erred by about 25% against measured oxides. That one was 1.6 to 1.8 times too high for five of nine films with much La or Zr, and only 0.4 to 0.6 of the four highest measured constants, those of Nb₂O₅, SrTa₂O₆, LaLuO₃ and a bismuth borate.", "electronic_dielectric_constant": 3.63, "static_dielectric_constant": 16.3, "mean_born_charges_e": {"Al": 2.93, "Hf": 4.81, "O": -2.2, "Zr": 4.94}}, "run_times": ["r²SCAN+rVV10 relaxation, perturbation theory with a field and Allen–Feldman sums in our DFT code (101 atoms): 523 s on 16 vCPUs (AMD EPYC)."]}